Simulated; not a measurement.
{"material": "amorphous SiO₂/largely crystalline HfO₂ with an oxide layer of 75% Lu and 25% P", "family": "dipole layers between amorphous silica and largely crystalline hafnia", "design": {"dopant": "Lu", "codopant": "P", "share": 25}, "added_cations_1e14_per_cm2": {"Lu": 5.44, "P": 1.81}, "method": "Learned potentials made this structure. NEP89 quenched the two films, and PET-MAD relaxed them, and then, with every mass set to 25 u, melted the middle of the stack at 5000 K, held it at 3200 K for 4.5 ps, cooled it to 1400 K in 9 ps and then to 100 K, and relaxed it. r²SCAN at 500 eV (PAW, Γ point, dipole correction) then relaxed it for up to 12 steps, towards 0.12 eV/Å. Atoms tagged 0 stayed where the potentials put them, and those tagged 2 moved as one body. The undoped stacks' and crystalline oxides' values were calculated beforehand in the DFT code, with the same PAW files. A threshold shift is the vacuum step of a blank, which is the same stack with a layer of HfO₂, less this stack's. In trials with P alone, no chain of bonds joined the silica to the hafnia in 3 of 16 cells. The shift of such a cell is that of two separate faces with the oxide between them, and not of a bonded gate stack.", "check_against_measurements": "This method missed its check: for six elements, differences between mean shifts were 0.32 V off, where 0.25 was allowed and predicting no change gives 0.44. That supports a large change's direction, and not its size. The other quantities are unchecked. No measured shift was compared for Lu. No measured shift was compared for P.", "limits": "There is no silicon channel, gate metal or fixed charge, and the layer was put at the interface by hand. The potentials have no explicit long-range electrostatics. PET-MAD's energies favour large dipoles more than r²SCAN's do, so it probably exaggerates differences between layers. The slab's free faces can set its gap. The melt's height is fixed by an assumed volume for each oxide, which the added thickness mostly repeats.", "note": "This is one small glass. Its step scatters from glass to glass by 0.6 to 1.2 V, depending on the layer, so only the mean of many is a prediction. A state's shares are as the DFT code divides it among the atoms, and another division would give other shares.", "zero_of_the_shifts": "The blank only adds HfO₂ to HfO₂, which should shift nothing, yet its vacuum step lies 0.26 ± 0.05 V from that of the stack with no layer, for an unknown cause. So the zero of these shifts is unsure by about that much, and those from the blank were mostly more negative than the measured ones.", "threshold_shift_of_all_cells_V": {"mean": -0.301, "standard_error": 0.088, "cells": 125, "mean_from_the_stack_with_no_layer": -0.046}, "r2SCAN": {"vacuum_step_hafnia_less_silica_eV": -0.101, "slab_gap_eV": 3.482, "highest_filled_state_shares": {"Si": 0.0, "O": 0.83, "Hf": 0.01, "Lu": 0.16, "P": 0.0}, "lowest_empty_state_shares": {"Si": 0.26, "O": 0.73, "Hf": 0.01, "Lu": 0.01, "P": 0.0}, "threshold_shift_V": -1.408, "largest_force_left_eV_per_angstrom": 0.077, "dopants": {"Lu": {"effective_coordination_number": 5.1, "oxygen_bond_angstrom": 2.192, "share_of_its_oxygens_on_Si": 0.12, "share_of_its_oxygens_on_Hf": 0.68}, "P": {"effective_coordination_number": 3.9, "oxygen_bond_angstrom": 1.536, "share_of_its_oxygens_on_Si": 0.12, "share_of_its_oxygens_on_Hf": 0.38}}, "Si_O_Si_bridges": 45, "oxygens_on_one_Si": 5, "O_O_bonds": 0}, "structure_from_the_learned_potentials": {"cell_angstrom": [10.5, 10.5, 30.0], "elements": "Si O O O O O O Si O Si O O Si O Si Si O O O O O O O Si O Si Si Si O Si O O Si O Si O O O Si Si O O O O O O Si Si O O O O O O Si Si O O O O O Si Si O O O O Si O Si O Si O Hf Hf O Hf Hf Hf O O Hf Hf O O Hf Hf O Hf O O O O O O O Hf O Hf Hf O O O Hf O O O O O O Hf O O Hf O O O Hf O O O Hf O O O Hf O Hf O O O O O O O Hf Hf O Hf Hf O O O O Lu Lu O Lu Lu O Lu O O O O O Lu O O O O O O O P P", "tags": "0001010101010001011001101010100111000001011010011110001100101100101111101222212122212212112121222111122122112211111112222221122111212121122121111111111111111111111111", "positions_angstrom": [[4.192, 7.309, 6.554], [10.113, 2.678, 7.23], [5.676, 0.878, 5.432], [3.722, 2.005, 14.178], [7.445, 2.252, 6.938], [4.492, 4.868, 12.417], [2.158, 2.069, 6.709], [4.618, 8.845, 12.106], [2.629, 6.923, 6.327], [0.309, 2.676, 12.149], [1.363, 6.406, 8.655], [2.465, 5.677, 11.073], [7.486, 5.762, 8.889], [6.693, 7.176, 8.776], [5.198, 10.013, 6.252], [8.508, 0.271, 10.108], [8.448, 8.192, 6.688], [7.783, 5.18, 10.394], [9.257, 5.504, 12.728], [10.499, 6.681, 6.287], [5.989, 3.708, 5.565], [3.726, 3.348, 10.366], [1.271, 7.682, 11.09], [3.377, 1.341, 7.505], [3.597, 7.66, 12.649], [1.363, 6.176, 7.027], [9.841, 10.493, 12.825], [5.959, 2.256, 6.315], [3.916, 10.196, 12.682], [1.162, 3.162, 7.391], [6.44, 9.789, 7.273], [9.47, 3.237, 11.362], [1.137, 6.322, 10.186], [9.75, 10.431, 11.159], [8.837, 1.728, 7.535], [5.156, 6.067, 6.195], [8.263, 9.516, 9.091], [6.666, 4.734, 7.935], [5.213, 7.354, 9.392], [0.116, 5.275, 13.623], [4.788, 8.552, 5.648], [6.031, 1.006, 13.313], [4.82, 5.848, 9.956], [4.737, 2.256, 7.415], [7.198, 0.383, 11.058], [1.644, 3.34, 8.946], [6.424, 5.077, 6.341], [6.931, 10.398, 12.594], [8.342, 10.198, 13.336], [4.744, 10.433, 15.365], [9.803, 7.032, 19.06], [8.926, 6.031, 8.205], [8.643, 1.626, 9.143], [3.774, 10.405, 6.921], [4.551, 0.649, 13.938], [9.116, 4.822, 11.252], [4.245, 7.67, 8.152], [7.83, 5.786, 5.84], [4.847, 8.467, 10.522], [1.404, 4.589, 6.704], [0.832, 3.931, 13.022], [2.213, 6.997, 12.256], [8.938, 6.659, 6.695], [8.978, 0.225, 6.923], [10.36, 1.494, 13.124], [2.813, 1.052, 9.002], [10.361, 5.452, 10.442], [2.469, 2.384, 9.943], [1.51, 2.106, 11.207], [4.01, 4.844, 10.94], [6.148, 8.946, 12.652], [8.029, 9.513, 7.481], [7.921, 9.46, 20.798], [9.594, 1.46, 24.141], [4.347, 9.294, 23.04], [0.848, 7.855, 24.564], [6.095, 1.459, 24.141], [0.771, 2.945, 19.204], [9.594, 6.71, 24.14], [4.222, 9.55, 20.955], [2.596, 8.177, 22.747], [7.844, 9.297, 23.043], [2.596, 6.706, 24.137], [4.3, 4.203, 20.836], [0.842, 5.414, 24.506], [0.846, 4.043, 23.038], [9.427, 5.626, 20.452], [7.84, 5.416, 24.513], [2.566, 0.407, 20.375], [0.823, 9.568, 20.815], [7.846, 2.609, 24.567], [0.578, 8.671, 16.235], [6.096, 2.929, 22.752], [9.502, 9.625, 18.733], [7.847, 7.858, 24.568], [4.345, 7.855, 24.566], [7.844, 4.046, 23.041], [2.494, 4.017, 15.394], [7.929, 8.049, 18.966], [6.159, 0.161, 20.349], [7.773, 1.476, 20.66], [2.596, 2.927, 22.746], [4.343, 2.606, 24.566], [3.993, 8.132, 19.506], [7.841, 0.167, 24.516], [9.584, 0.207, 22.556], [5.908, 8.839, 19.214], [7.848, 2.707, 17.26], [0.848, 2.605, 24.565], [2.591, 0.202, 22.555], [2.726, 5.506, 20.47], [7.759, 6.823, 20.731], [4.499, 6.748, 20.857], [4.148, 3.013, 19.044], [4.7, 5.75, 16.04], [10.304, 5.225, 15.178], [0.828, 2.949, 17.114], [0.846, 9.293, 23.039], [9.594, 8.181, 22.752], [6.091, 0.206, 22.556], [0.842, 0.164, 24.508], [4.345, 4.044, 23.039], [2.592, 5.452, 22.554], [0.873, 1.619, 20.722], [7.563, 9.025, 17.11], [6.096, 6.707, 24.14], [6.09, 5.456, 22.554], [6.154, 5.591, 20.255], [2.491, 1.716, 18.69], [6.502, 0.726, 18.424], [4.346, 0.164, 24.511], [0.835, 4.565, 20.879], [6.096, 8.18, 22.752], [4.472, 1.437, 20.277], [9.583, 5.456, 22.555], [7.952, 2.898, 19.241], [9.624, 0.273, 20.459], [9.595, 2.931, 22.752], [2.596, 1.457, 24.138], [1.189, 4.77, 16.504], [4.345, 5.413, 24.51], [4.499, 2.94, 17.084], [7.831, 4.304, 20.881], [6.99, 6.249, 18.442], [5.632, 9.679, 17.101], [4.465, 4.054, 14.322], [1.3, 6.42, 13.42], [0.826, 8.476, 18.458], [8.535, 0.56, 17.25], [9.63, 1.614, 18.876], [2.681, 1.97, 16.226], [2.384, 6.386, 16.947], [9.842, 0.301, 15.666], [2.695, 9.604, 18.833], [0.308, 9.521, 13.757], [9.585, 4.194, 19.019], [6.41, 4.222, 16.803], [6.097, 3.79, 19.076], [4.279, 5.915, 18.546], [1.824, 0.188, 15.434], [6.353, 3.879, 14.85], [2.12, 7.188, 19.665], [4.25, 7.964, 17.283], [2.387, 4.237, 18.879], [0.531, 9.901, 15.338], [3.922, 6.453, 17.126]]}, "structure_after_r2SCAN": {"cell_angstrom": [10.5, 10.5, 30.0], "elements": "Si O O O O O O Si O Si O O Si O Si Si O O O O O O O Si O Si Si Si O Si O O Si O Si O O O Si Si O O O O O O Si Si O O O O O O Si Si O O O O O Si Si O O O O Si O Si O Si O Hf Hf O Hf Hf Hf O O Hf Hf O O Hf Hf O Hf O O O O O O O Hf O Hf Hf O O O Hf O O O O O O Hf O O Hf O O O Hf O O O Hf O O O Hf O Hf O O O O O O O Hf Hf O Hf Hf O O O O Lu Lu O Lu Lu O Lu O O O O O Lu O O O O O O O P P", "tags": "0001010101010001011001101010100111000001011010011110001100101100101111101222212122212212112121222111122122112211111112222221122111212121122121111111111111111111111111", "positions_angstrom": [[4.192, 7.309, 6.554], [10.113, 2.678, 7.23], [5.676, 0.878, 5.432], [3.715, 1.938, 14.04], [7.445, 2.252, 6.938], [4.512, 4.883, 12.387], [2.158, 2.069, 6.709], [4.626, 8.808, 12.081], [2.629, 6.923, 6.327], [0.29, 2.638, 12.143], [1.363, 6.406, 8.655], [2.46, 5.653, 11.062], [7.486, 5.762, 8.889], [6.693, 7.176, 8.776], [5.198, 10.013, 6.252], [8.515, 0.27, 10.101], [8.448, 8.192, 6.688], [7.789, 5.178, 10.388], [9.28, 5.485, 12.726], [10.499, 6.681, 6.287], [5.989, 3.708, 5.565], [3.727, 3.344, 10.344], [1.247, 7.646, 11.1], [3.377, 1.341, 7.505], [3.59, 7.641, 12.617], [1.363, 6.176, 7.027], [9.876, 10.415, 12.759], [5.959, 2.256, 6.315], [3.947, 10.183, 12.584], [1.162, 3.162, 7.391], [6.44, 9.789, 7.273], [9.461, 3.21, 11.351], [1.127, 6.296, 10.187], [9.777, 10.403, 11.095], [8.837, 1.728, 7.535], [5.156, 6.067, 6.195], [8.263, 9.516, 9.091], [6.666, 4.734, 7.935], [5.213, 7.354, 9.392], [0.123, 5.224, 13.645], [4.788, 8.552, 5.648], [6.083, 0.928, 13.318], [4.804, 5.844, 9.924], [4.737, 2.256, 7.415], [7.21, 0.356, 11.05], [1.644, 3.34, 8.946], [6.424, 5.077, 6.341], [6.959, 10.321, 12.573], [8.384, 10.08, 13.269], [4.703, 10.364, 15.278], [9.814, 6.726, 18.845], [8.926, 6.031, 8.205], [8.643, 1.626, 9.143], [3.774, 10.405, 6.921], [4.568, 0.599, 13.859], [9.12, 4.8, 11.256], [4.245, 7.67, 8.152], [7.83, 5.786, 5.84], [4.853, 8.473, 10.494], [1.404, 4.589, 6.704], [0.822, 3.884, 13.013], [2.2, 6.97, 12.262], [8.938, 6.659, 6.695], [8.978, 0.225, 6.923], [10.349, 1.426, 13.088], [2.813, 1.052, 9.002], [10.361, 5.408, 10.414], [2.465, 2.38, 9.947], [1.495, 2.086, 11.189], [4.01, 4.839, 10.924], [6.156, 8.879, 12.628], [8.029, 9.513, 7.481], [7.949, 9.145, 20.596], [9.612, 1.136, 23.947], [4.364, 8.969, 22.846], [0.866, 7.53, 24.37], [6.113, 1.134, 23.948], [0.772, 2.64, 19.044], [9.612, 6.385, 23.946], [4.242, 9.259, 20.774], [2.614, 7.853, 22.554], [7.862, 8.972, 22.849], [2.614, 6.382, 23.943], [4.281, 3.909, 20.626], [0.86, 5.09, 24.313], [0.863, 3.719, 22.844], [9.442, 5.325, 20.258], [7.858, 5.092, 24.319], [2.593, 0.12, 20.198], [0.834, 9.247, 20.602], [7.864, 2.284, 24.373], [0.652, 8.458, 16.032], [6.114, 2.605, 22.558], [9.511, 9.328, 18.513], [7.865, 7.533, 24.374], [4.363, 7.53, 24.372], [7.862, 3.722, 22.847], [2.468, 3.867, 15.342], [7.94, 7.764, 18.741], [6.19, -0.125, 20.188], [7.798, 1.177, 20.518], [2.614, 2.602, 22.552], [4.361, 2.281, 24.372], [4.015, 7.858, 19.338], [7.858, -0.157, 24.322], [9.601, -0.117, 22.362], [5.931, 8.576, 19.027], [7.864, 2.47, 17.079], [0.866, 2.281, 24.371], [2.609, -0.122, 22.361], [2.723, 5.225, 20.281], [7.769, 6.53, 20.507], [4.517, 6.454, 20.672], [4.174, 2.741, 18.864], [4.65, 5.598, 15.846], [10.318, 5.134, 15.197], [0.817, 2.649, 16.96], [0.864, 8.969, 22.845], [9.612, 7.857, 22.558], [6.109, -0.118, 22.362], [0.86, -0.16, 24.314], [4.363, 3.72, 22.845], [2.61, 5.128, 22.36], [0.89, 1.301, 20.547], [7.544, 8.81, 16.892], [6.114, 6.382, 23.946], [6.107, 5.131, 22.36], [6.172, 5.31, 20.089], [2.52, 1.467, 18.536], [6.557, 0.503, 18.279], [4.364, -0.161, 24.317], [0.852, 4.236, 20.681], [6.114, 7.855, 22.558], [4.508, 1.147, 20.083], [9.601, 5.132, 22.361], [7.947, 2.591, 19.079], [9.64, -0.051, 20.272], [9.613, 2.606, 22.558], [2.614, 1.133, 23.945], [1.183, 4.533, 16.517], [4.363, 5.088, 24.316], [4.522, 2.742, 16.91], [7.858, 4.009, 20.692], [6.998, 5.969, 18.212], [5.618, 9.484, 16.956], [4.451, 3.983, 14.265], [1.314, 6.361, 13.424], [0.852, 8.178, 18.284], [8.563, 0.315, 17.063], [9.632, 1.326, 18.719], [2.698, 1.786, 16.089], [2.344, 6.239, 16.811], [9.929, 0.1, 15.513], [2.719, 9.335, 18.652], [0.374, 9.384, 13.578], [9.591, 3.905, 18.83], [6.494, 4.062, 16.677], [6.112, 3.535, 18.912], [4.27, 5.703, 18.343], [1.907, -0.015, 15.249], [6.37, 3.789, 14.711], [2.129, 6.927, 19.543], [4.246, 7.77, 17.096], [2.352, 4.013, 18.622], [0.616, 9.707, 15.176], [3.884, 6.275, 16.947]]}, "run_times": ["melt and quench of 2 cells with the learned potential PET-MAD, 64 runs (166 atoms): 4,031 to 7,036 s each on 4 vCPUs (AMD EPYC).", "r²SCAN relaxation, 126 runs (166 atoms): 109 to 1,159 s each on 16 vCPUs (AMD EPYC, Intel Xeon).", "HSE06 single point, 4 runs (166 atoms): 487 to 1,197 s each on 16 vCPUs (AMD EPYC, Intel Xeon)."]}